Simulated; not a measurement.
{"formula": "Cs6PbBr8", "space_group": "R-3", "property": "spin–orbit splittings at the band edges", "method": {"name": "r²SCAN with spin–orbit coupling", "program": "dft", "known_error": "In our tests on 11 semiconductors with no atom heavier than tellurium, r²SCAN's split-off energies were typically 5% under the measured ones (in Carrier and Wei, arXiv:cond-mat/0403409), while its gaps are usually too narrow, and its spin splittings have had only one test against measurement (Sakano et al., arXiv:1205.3005)."}, "notes": ["The bands, and so the gap, were made self-consistent with spin–orbit coupling, with no atom moved.", "The crystal has an inversion, which with time reversal keeps every level twofold, so no band's spins are split.", "Coordinates of k are in the reciprocal axes of the conventional cell.", "The remaining notes are on the crystal's structure and ground state.", "Without spin–orbit coupling, the gap in r²SCAN+rVV10 of a halide of Tl or Pb is typically about 10% too narrow.", "With spin–orbit coupling a gap in r²SCAN+rVV10 is usually too narrow, so it needn't be nearer the real one than the gap without."], "structure": {"cell": {"a": 10.367, "c": 20.815}, "sites": [["Cs", "18f", 0.0168, 0.407, 0.9187], ["Pb", "3a", 0, 0, 0], ["Br", "6c", 0, 0, 0.3442], ["Br", "18f", 0.0081, 0.2468, 0.082]], "relaxed_in": "r²SCAN+rVV10", "starting_structure": "a calculated one from the Alexandria database"}, "values": {"r²SCAN_gap_without_the_coupling_eV": 4.51, "r²SCAN_gap_with_the_coupling_eV": 3.62, "valence_top_at": "near k = (0, 0, 1)", "conduction_bottom_at": "zone-boundary point k = (0.5, 0, 0.5)", "valence_spin_splitting_meV": 0, "valence_spin_splitting_coefficient_α_eV_Å": 0, "conduction_spin_splitting_meV": 0, "conduction_spin_splitting_coefficient_α_eV_Å": 0}, "ground_state": {"method": "r²SCAN+rVV10", "program": "dft", "energy_above_hull_meV_per_atom": 31, "magnetic_order": "none"}, "notes_on_the_results": {"notes": ["Without the coupling, neither edge is a threefold level that lies clear of the other bands, so no split-off energy is given."]}, "run_times": {"this_property": ["r²SCAN single point, 2 runs (15 atoms): 19 s (3×3×3 k-mesh) and 33 s (4×4×4 k-mesh) on 4 vCPUs (Intel Xeon).", "r²SCAN single point with band energies, 2 runs (15 atoms, 3×3×3 k-mesh): 5 s (bands at 24 k-points) and 16 s (bands at 30 k-points) on 16 vCPUs.", "r²SCAN single point with band energies (15 atoms, 3×3×3 k-mesh, bands at 15 k-points): 35 s on 4 vCPUs (Intel Xeon).", "r²SCAN+SOC single point with band energies (15 atoms, 3×3×3 k-mesh, with a search for the band edges over many further k-points): 10 s on 16 vCPUs (AMD EPYC).", "Together these used 14 vCPU-minutes."]}}